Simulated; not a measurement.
{"formula": "HfPtGa5", "space_group": "P4/mmm", "property": "orbital make-up of the electronic states", "method": {"name": "r²SCAN, with Löwdin's projections of the states", "program": "our DFT code", "known_error": "In our tests on 61 crystals, our DFT code and VASP agreed within 0.05 eV on a centre and 1 point on a share nine times in ten, but another choice of orbitals often changes a share by 10 to 60% of itself, and typically moves a centre by 0.1 eV, or by 0.3 for an early metal's d and 0.7 for a metal's p."}, "notes": ["Our DFT code projects the states on free atoms' orbitals, made orthogonal by Löwdin's method, and our own script averages over energy, so counts and shares are approximate.", "A shell's centre is the mean energy of the middle 80% of its filled states, over all its element's atoms, and its marks are the means around their 10% and 90% points. Its count includes its share of the bonds, so a formally empty shell has one too.", "Energies are from the Fermi level, and states are counted down to −12 eV, or −17 for Hf 5d, Ga 4s and Ga 4p. A shell may have gaps between its marks, so its centre is a mean and needn't be a level. Weight in a distant band can pull a mark far out, and the centre too.", "Densities of states are of both spins, and are converged to about 5%, except beside narrow peaks and in dips. Those at the Fermi level are averaged over about 0.1 eV, so beside a steep edge they take in its tail.", "The rest of the states lies in shells that aren't named, such as most elements' outer s, or in no orbital, as between the atoms. Most metals' empty p shells aren't projected on, so their neighbours' counts and shares take in part of that weight.", "These states are calculated without spin–orbit coupling, which would split Hf 5d and Pt 5d."], "structure": {"cell": {"a": 4.271, "c": 6.593}, "sites": [["Hf", "1a", 0, 0, 0], ["Pt", "1b", 0, 0, 0.5], ["Ga", "1c", 0.5, 0.5, 0], ["Ga", "4i", 0, 0.5, 0.2861]], "relaxed_in": "r²SCAN", "starting_structure": "a calculated one from the Alexandria database"}, "values": {"filled_shells": {"Hf 5d": {"electrons_per_atom": 3.3, "centre_eV": -3.32, "lower_mark_eV": -7.6, "upper_mark_eV": -0.6}, "Pt 5d": {"electrons_per_atom": 8.9, "centre_eV": -4.84, "lower_mark_eV": -6.8, "upper_mark_eV": -2.7}, "Ga 4s": {"electrons_per_atom": 1.1, "centre_eV": -7.18, "lower_mark_eV": -10.6, "upper_mark_eV": -2.1}, "Ga 4p": {"electrons_per_atom": 2.0, "centre_eV": -4.5, "lower_mark_eV": -9.2, "upper_mark_eV": -1.1}}, "states_at_the_fermi_level_per_eV_per_atom": 0.36, "mean_states_per_eV_per_atom_in_ranges_from_the_fermi_level": {"−1.5 to 0 eV": 0.3, "−0.3 to 0 eV": 0.33, "0 to 0.3 eV": 0.33, "0 to 1.5 eV": 0.45}, "shares_at_the_fermi_level_percent": {"Ga 4p": 43, "Hf 5d": 25, "Ga 4s": 19, "Pt 5d": 7, "the rest": 6}, "states_at_the_fermi_level_per_eV_per_atom_of_its_element": {"Hf 5d": 0.62, "Pt 5d": 0.17, "Ga 4s": 0.095, "Ga 4p": 0.22}}, "ground_state": {"method": "r²SCAN", "program": "our DFT code", "energy_above_hull_meV_per_atom": 79, "magnetic_order": "none"}, "notes_on_the_results": {"notes": ["Within 1.5 eV of the Fermi level the density of states, per eV and atom and averaged over about 0.1 eV, is highest (0.65) at +1.15 eV. Within 1.5 eV of the Fermi level it is lowest (0.21) at +0.35 eV."]}, "run_times": {"this_property": ["Our DFT code, r²SCAN single point with density of states (7 atoms, 384 k-points, 2,250-point k-mesh for the density of states): 51 s on 4 vCPUs (Intel Xeon)."]}}